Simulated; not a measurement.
{"formula": "Fe2CoAlC", "space_group": "P4/mmm", "property": "altermagnetism and spin splitting", "method": {"name": "r²SCAN", "program": "dft", "known_error": "Its classing of a given order agreed with a second analysis for all 137 antiferromagnets in our tests, so it is as sure as the calculated order and structure."}, "notes": ["The remaining notes are on the crystal's structure and ground state.", "r²SCAN puts the magnetic metals Cr, Fe and Co too low in energy beside many of their compounds, so one that has been made can seem unstable, most of all where that element is among its competing phases.", "r²SCAN can give a metal moments that are too large, or that the real one lacks, and can choose the wrong order."], "caution": "The crystal's structure or ground state is in some doubt; see the notes after the results.", "values": {"is_altermagnet": false, "largest_spin_moment_within_a_sphere_μB": 1.98}, "structure": {"cell": {"a": 3.789, "c": 3.77}, "sites": [["Fe", "2e", 0, 0.5, 0.5], ["Co", "1a", 0, 0, 0], ["Al", "1c", 0.5, 0.5, 0], ["C", "1b", 0, 0, 0.5]], "relaxed_in": "r²SCAN", "starting_structure": "a calculated one from the Alexandria database"}, "ground_state": {"method": "r²SCAN", "program": "dft", "energy_above_hull_meV_per_atom": 200, "magnetic_order": "antiferromagnetic"}, "notes_on_the_results": {"notes": ["In the calculated order, spins are opposed in half of the Co–Fe pairs at 2.67 Å and in half of the Fe–Fe pairs at 2.68 Å. The real crystal's pattern can be another.", "It isn't an altermagnet, since a translation takes one spin's atoms to the other's, which makes the two spins' bands the same at every k-point. None of the orders that were searched is one.", "The remaining notes are on the crystal's structure and ground state.", "In its magnetic order, a distortion strains the crystal by up to 2.5%, which is averaged out in the structure that is given."]}}